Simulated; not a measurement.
{"formula": "RhAsTe", "space_group": "P2_13", "property": "Seebeck coefficient against doping and temperature", "of": {"carriers": "holes"}, "method": {"name": "Boltzmann equation at a constant relaxation time, on HSE06's bands with spin–orbit coupling, as our own script fitted them to its levels and r²SCAN's", "program": "The DFT code and BoltzTraP2 26.3.1", "known_error": "In our tests on 16 doped crystals with gaps under 1 eV in r²SCAN, it missed 66 measured coefficients by 20 μV/K in the median, and nine in ten by under 70."}, "notes": ["BoltzTraP2 interpolated the bands from 264 k-points that symmetry leaves distinct, and misses further points near the edges by about 3 meV.", "Each mass is that of one parabolic band with as many holes and the same conductivity or Seebeck coefficient. Those are of the holes alone, and count the undoped crystal's own among them.", "While one sign of carrier conducts, the coefficient depends on how the relaxation time changes with energy, and not on its length. The second set of values has scattering in proportion to the density of states, which in doped crystals missed measurements by more, nearly always falling short, and sometimes had the wrong sign.", "Doping only moves the Fermi level in the static crystal's bands, which is crude at 10²¹ per cm³. Phonon drag and polarons are left out, and whether the crystal can be so doped or so heated isn't calculated."], "caution": "Some of these results are doubtful; see the notes after them.", "values": {"net_doping_per_cm3": [1e+18, 1e+19, 1e+20, 1e+21], "seebeck_coefficient_microvolt_per_K": {"300 K": [502, 308, 146, 50], "600 K": [623, 426, 239, 95], "900 K": [519, 488, 298, 129]}, "seebeck_coefficient_with_scattering_by_density_of_states_microvolt_per_K": {"300 K": [426, 233, 75, 2], "600 K": [531, 334, 152, 26], "900 K": [518, 399, 210, 57]}, "conductivity_over_relaxation_time_1e18_per_ohm_m_s": {"300 K": [0.1, 1.0, 9.6, 74], "600 K": [0.089, 0.89, 8.6, 67], "900 K": [0.12, 0.75, 7.3, 59]}, "undoped_seebeck_coefficient_microvolt_per_K": {"600 K": 542, "900 K": 317}, "undoped_seebeck_coefficient_with_scattering_by_density_of_states_microvolt_per_K": {"600 K": 742, "900 K": 463}, "undoped_conductivity_over_relaxation_time_1e18_per_ohm_m_s": {"600 K": 0.0019, "900 K": 0.077}, "undoped_carriers_of_each_sign_per_cm3": {"600 K": 1.7e+16, "900 K": 7.6e+17}, "fermi_level_below_the_valence_band_top_eV": {"300 K": [-0.08, -0.02, 0.06, 0.24], "600 K": [-0.23, -0.11, 0.02, 0.21], "900 K": [-0.39, -0.24, -0.05, 0.18]}, "conductivity_mass_in_electron_masses": {"300 K": [0.28, 0.28, 0.29, 0.38], "600 K": [0.32, 0.32, 0.33, 0.42], "900 K": [0.38, 0.38, 0.39, 0.48]}, "seebeck_mass_in_electron_masses": {"300 K": [1.1, 1.1, 1.3, 1.7], "600 K": [1.4, 1.4, 1.4, 1.7], "900 K": [1.5, 1.5, 1.5, 1.6]}, "highest_power_factor_over_relaxation_time_1e10_W_per_m_K2_s": {"300 K": 23, "600 K": 66, "900 K": 100}, "doping_at_that_power_factor_per_cm3": {"300 K": 3e+20, "600 K": 5e+20, "900 K": 6e+20}, "seebeck_coefficient_at_that_power_factor_microvolt_per_K": {"300 K": 96, "600 K": 132, "900 K": 159}, "with_a_coefficient_of_at_least_100_microvolt_per_K": {"highest_power_factor_over_relaxation_time_1e10_W_per_m_K2_s": {"300 K": 23}, "doping_at_that_power_factor_per_cm3": {"300 K": 3e+20}, "seebeck_coefficient_at_that_power_factor_microvolt_per_K": {"300 K": 101}}, "gap_of_these_bands_eV": 0.96}, "structure": {"cell": {"a": 6.204}, "sites": [["Rh", "4a", 0.2608, 0.2608, 0.2608], ["As", "4a", 0.8721, 0.8721, 0.8721], ["Te", "4a", 0.6281, 0.6281, 0.6281]], "relaxed_in": "r²SCAN", "starting_structure": "a calculated one from the Alexandria database"}, "ground_state": {"method": "r²SCAN", "program": "dft", "energy_above_hull_meV_per_atom": 8, "magnetic_order": "none"}, "notes_on_the_results": {"notes": ["The bands are r²SCAN's, corrected by a fit to HSE06's own levels at 34 k-points. Near the edges the fit misses a point that is left out of it by about 7 meV, on average.", "The bands have a gap of 0.96 eV, against a gap of 0.67 eV in r²SCAN with spin–orbit coupling.", "Within 0.3 eV of their top, the valence bands have maxima at a point near k = (0.37, 0.35, 0) (12 valleys, in one spin–orbit branch), at a point near k = (0.37, 0.35, 0) (12 valleys, in one spin–orbit branch, 0.07 eV lower) and at a point near k = (0.27, 0, 0) (6 valleys, 0.27 eV lower). Here k is in the reciprocal axes of the conventional cell. Valleys with a barrier of under 15 meV between them count as one. Where the coupling parts the spins, a valley that is named for a point may lie beside it.", "The undoped crystal's own electrons and holes change the coefficient by 10 μV/K or more up to 10¹⁸ per cm³ at 900 K, and the second set's often at heavier doping and lower temperature too. Those values hang on the gap, and on giving electrons and holes the same relaxation time.", "The undoped values hang on the gap, and the coefficient above all on the assumption that electrons and holes have the same relaxation time. At 600 K they hold only for a perfect crystal, since a real one's defects can outnumber so few carriers. At 300 K the gap is too wide for the sums to give them.", "The highest power factor is sought among the dopings of 10¹⁷ to 10²¹ per cm³ that give the coefficient the carriers' own sign, and leave the Fermi level within 0.5 eV of the gap. At 300 K its coefficient is under 100 μV/K in size, so the carriers' own conduction of heat would leave a poor thermoelectric.", "The remaining notes are on the crystal's structure and ground state.", "The crystal lies 8 meV per atom above another structure of this formula, one built by analogy in space group Pbca.", "Without spin–orbit coupling, a narrow gap in r²SCAN of a compound of Sb, Te, Hg or Tl can be too wide as well as too narrow."]}, "run_times": {"this_property": ["r²SCAN+SOC single point with band energies, 9 runs (12 atoms, 5×5×5 k-mesh): from 9 s (bands at 2 k-points) to 83 s (bands at 73 k-points) on 16 vCPUs, summing to 4.8 min.", "Gaussian-process model of a hybrid's correction to the bands, 3 runs: 2 to 3 s each on 4 vCPUs (Intel Xeon), summing to 7 s.", "HSE06+SOC single point with band energies, 5 runs (12 atoms, 3×3×3 k-mesh, bands at 6 k-points, light settings): 79 s to 2.1 min each on 32 vCPUs, summing to 7.9 min.", "BoltzTraP2, band interpolation and Boltzmann transport (12 atoms, 18 bands, 264 irreducible k-points): 13 s on 4 vCPUs (Intel Xeon).", "BoltzTraP2, band interpolation and search for valleys (12 atoms, 18 bands, 264 irreducible k-points): 9 s on 4 vCPUs (Intel Xeon).", "Together these used 5.5 vCPU-hours."]}}